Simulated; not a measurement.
{"formula": "Rb3NpF8", "space_group": "I4/mmm", "property": "effective masses", "method": {"name": "r²SCAN without spin–orbit coupling or phonons, as the bare bands' conductivity masses, averaged over each edge's carriers at 300 K", "program": "The DFT code and BoltzTraP2 26.3.1"}, "notes": ["A carrier's mass is the harmonic mean over directions.", "The distance to the next band is the least at one k-point, among the states within 0.1 eV of the edge.", "A density-of-states mass is that of one band with both spins which would hold as many carriers.", "The moments are held in their order, which a real crystal may have lost at 300 K. Another order, even of nearly the same energy, can halve or double a heavy mass.", "Values are capped at 50 mₑ. A heavier mass is only rough, and the interpolation's noise can make it far too light.", "In reality an actinide's 5f bands are much changed by spin–orbit coupling and by correlation, which are left out, so the figures for any edge that is made of them are only a rough guide.", "Coordinates of k are in the reciprocal axes of the conventional cell.", "The remaining notes are on the crystal's structure and ground state.", "A partly filled 5f shell has several states in r²SCAN, and a calculation can end in one that is up to 0.1 eV per atom above the lowest, with another gap and another ranking of the magnetic orders.", "The ground state's moments on neptunium are the spins alone, without the orbital moments that spin–orbit coupling brings. The real moments on neptunium, and their order, may be quite different, or they may vanish.", "r²SCAN puts the filled 5f levels of neptunium too high and the empty ones too low, so the real gap may be much wider than r²SCAN's, as it was by 1.5 to 2 eV in our tests of three dioxides.", "r²SCAN can choose the wrong magnetic order, or give one to a crystal that really has none."], "caution": "Some of these results are doubtful; see the notes after them.", "structure": {"cell": {"a": 6.165, "c": 12.073}, "sites": [["Rb", "2a", 0, 0, 0], ["Rb", "4d", 0, 0.5, 0.25], ["Np", "2b", 0, 0, 0.5], ["F", "16m", 0.2057, 0.2057, 0.3957]], "relaxed_in": "r²SCAN", "starting_structure": "a calculated one from the Alexandria database"}, "values": {"electron_mass_mₑ": "over 50", "electron_masses_by_direction_mₑ": {"in the ab plane": "over 50", "along c": "over 50"}, "electron_density_of_states_mass_mₑ": 16, "effective_density_of_conduction_states_at_300_K_per_cm3": 1.6e+21, "conduction_bottom_at": "Γ", "distance_to_the_next_conduction_band_of_its_spin_eV": 0.36, "distance_to_the_conduction_bottom_of_the_other_spin_eV": 1.33, "hole_mass_mₑ": "over 50", "hole_masses_by_direction_mₑ": {"in the ab plane": "over 50", "along c": "over 50"}, "hole_density_of_states_mass_mₑ": 29, "effective_density_of_valence_states_at_300_K_per_cm3": 3.8e+21, "valence_top_at": "zone-boundary point k = (0.5, 0.5, 0)", "distance_to_the_next_valence_band_of_its_spin_eV": 0.0, "distance_to_the_valence_top_of_the_other_spin_eV": 1.68}, "ground_state": {"method": "r²SCAN", "program": "dft", "energy_above_hull_meV_per_atom": 0, "magnetic_order": "ferromagnetic", "kind_of_order_is_decided_in_this_method": false}, "notes_on_the_results": {"notes": ["Electrons, whose edge lies at Γ: 220 mₑ in the ab plane and 100 along c, with a harmonic mean of 160. Their density-of-states mass, that of one band with both spins which would hold as many carriers as all their valleys do, is 16.1 mₑ. At the edge's own wavevector, the next band of its spin lies 0.43 eV higher. Among the states within 0.1 eV of the edge, that vertical distance falls to about 0.36 eV. The other spin's edge lies about 1.33 eV higher.", "The valence band comes within 0.02 eV of its top at Γ too.", "Holes, whose edge lies at the zone-boundary point k = (0.5, 0.5, 0): 73 mₑ in the ab plane and 550 along c, with a harmonic mean of 100. Their band comes within 0.02 eV of that edge at Γ, where the gap counts as direct. Their density-of-states mass, that of one band with both spins which would hold as many carriers as all their valleys do, is 28.6 mₑ. At the edge's own wavevector, the next band of its spin lies 0.01 eV lower. Among the states within 0.1 eV of the edge, that vertical distance falls to zero. The other spin's edge lies about 1.68 eV lower.", "HSE06 puts the conduction bottom at zone-boundary point k = (0.5, 0, 0.5), so the electrons' masses may differ from these.", "HSE06 puts the valence top at zone-boundary point k = (0, 0, 1), so the holes' masses may differ from these.", "The gap of these bands, 0.90 eV, is well under HSE06's, 3.39, so their edges may be other states than the real ones, or have other shapes.", "The remaining notes are on the crystal's structure and ground state.", "The magnetic order is undecided, since the lowest states are too close to rank with confidence."], "on_the_method": {"known_error": "We have no test on magnets or on bands as narrow as its electrons' and holes', whose masses depend strongly on the functional, and whose real carriers often hop as small polarons."}}, "run_times": {"this_property": ["r²SCAN single point with band energies, 4 runs (12 atoms, 200 k-points, spin-polarised): from 16 s (bands at 32 k-points) to 71 s (bands at 320 k-points) on 16 vCPUs (Intel Xeon), summing to 2.9 min.", "r²SCAN single point with band energies (12 atoms, 200 k-points, bands at 1 k-point, spin-polarised): 59 s on 4 vCPUs (Intel Xeon).", "BoltzTraP2, band interpolation and Boltzmann transport (12 atoms, 5 bands, 30 irreducible k-points): 6 s on 4 vCPUs (AMD EPYC).", "Together these used 51 vCPU-minutes."]}}